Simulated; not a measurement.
{"formula": "Ce2PaHfN4", "space_group": "P2/m", "property": "band gap", "method": {"name": "HSE06, without phonons or spin–orbit coupling", "program": "dft", "known_error": "In our tests HSE06 left no gap in two magnets that are measured to have one of about 1 eV or more."}, "notes": ["The calculation keeps the crystal's symmetry, so it could miss a gap that needs orbitals or charges to order, or atoms to pair.", "The remaining notes are on the crystal's structure and ground state.", "Few compounds of Pa have been made, so a missing competing phase is likelier than usual.", "r²SCAN leaves the 4f electron of trivalent Ce at the Fermi level, which can make an insulator a metal. A partly filled 4f shell has several states in r²SCAN, and a calculation can end in one that is up to 0.1 eV per atom above the lowest.", "DFT can miss strong correlation in the 5f bands of protactinium, so the real states at the Fermi level may be quite different.", "r²SCAN can give a metal moments that are too large, or that the real one lacks, and can choose the wrong order."], "structure": {"cell": {"a": 5.946, "b": 3.421, "c": 6.073, "beta": 108.4}, "sites": [["Ce", "1a", 0, 0, 0], ["Ce", "1e", 0.5, 0.5, 0], ["Pa", "1f", 0, 0.5, 0.5], ["Hf", "1g", 0.5, 0, 0.5], ["N", "2m", 0.254, 0, 0.7145], ["N", "2n", 0.2738, 0.5, 0.2904]], "relaxed_in": "r²SCAN", "starting_structure": "a calculated one from the Alexandria database"}, "values": {"band_gap_eV": 0.0, "sizes_of_the_largest_moments_within_atomic_spheres_μB": {"Ce": 0.92}}, "ground_state": {"method": "r²SCAN", "program": "dft", "energy_above_hull_meV_per_atom": 15, "band_gap_eV": 0.0, "band_gap_with_spin_orbit_eV": 0.0, "magnetic_order": "antiferromagnetic"}, "run_times": {"this_property": ["HSE06 single point with band energies, 2 runs (32 atoms, 36 k-points, bands at 14 k-points, spin-polarised): 30 to 98 min each on 32 vCPUs.", "PBEsol+U single point, 3 runs (32 atoms, 9 k-points, spin-polarised): 3.7 to 12 min each on 4 vCPUs (Intel Xeon), summing to 20 min.", "PBEsol+U search for the lowest filling of the orbitals (32 atoms, 9 k-points, spin-polarised, light settings): 14 min on 4 vCPUs (Intel Xeon).", "Together these used 70 vCPU-hours."]}}